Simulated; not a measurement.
{"formula": "CdMnCr4Se8", "space_group": "F-43m", "property": "refractive index and optical absorption", "method": {"name": "r²SCAN by independent particles, moved to HSE06's gap, without excitons, local fields, phonons or spin–orbit coupling", "program": "dft", "known_error": "We have no test on magnets, and in our tests on 54 other crystals with direct gaps over 1.2 eV, it missed the refractive index measured below the gap by 3% on average."}, "notes": ["In a magnet one shift for all transitions is crude, and those within an ion's own shell, which colour many such crystals, are missing.", "HSE06 can open a false gap in a magnetic chalcogenide, pnictide or intermetallic compound of V, Cr, Fe, Co or Ni that is really a metal, or make a real gap far too wide: in one of our tests three times the measured one.", "The onsets share the error of HSE06's gap. In our tests on 44 magnetic insulators of 3d metals, HSE06 missed the measured gap, mostly an edge of absorption, by 0.7 eV on average, and was usually too wide.", "Coordinates of k are in the reciprocal axes of the conventional cell.", "The remaining notes are on the crystal's structure and ground state.", "r²SCAN can choose the wrong magnetic order, or give one to a crystal that really has none."], "caution": "Some of these results are doubtful; see the notes after them.", "structure": {"cell": {"a": 10.737}, "sites": [["Cd", "4a", 0, 0, 0], ["Mn", "4c", 0.25, 0.25, 0.25], ["Cr", "16e", 0.6248, 0.6248, 0.6248], ["Se", "16e", 0.3859, 0.3859, 0.3859], ["Se", "16e", 0.8605, 0.8605, 0.8605]], "relaxed_in": "r²SCAN", "starting_structure": "a calculated one from the Materials Project"}, "values": {"refractive_index_at_long_wavelengths": 2.97, "electronic_permittivity": 8.81, "refractive_index_at_589_nm": 3.78, "abbe_number": null, "onset_of_direct_absorption_at_1_per_μm_eV": 2.0, "onset_above_band_gap_eV": 0.84, "onset_of_direct_absorption_at_10_per_μm_eV": 2.19, "direct_absorption_at_589_nm_per_μm": 8.0, "efficiency_of_an_ideal_solar_cell_0.5_μm_thick_by_direct_absorption_percent": 12.6}, "ground_state": {"method": "r²SCAN", "program": "dft", "energy_above_hull_meV_per_atom": 2, "magnetic_order": "ferromagnetic"}, "notes_on_the_results": {"notes": ["Every transition is moved up by 0.64 eV, which makes the least direct gap 1.76 eV, as in HSE06. The band gap in HSE06 is 1.15 eV, and without phonons nothing is absorbed between the two.", "The transition across r²SCAN's least direct gap, at a point near k = (0.71, 0, 0), is weak: its Kane energy 2|p|²/m is 0.05 eV, as a mean over polarisations. That is summed over the 2 transitions within about 0.03 eV of the lowest. The first transition at that point whose mean Kane energy is 1 eV or more lies 0.35 eV higher.", "Up to 9 eV, the mean ε₂, smoothed by 0.1 eV, has peaks of 8.2 at 2.6 eV, 9.9 at 4.0 eV and 9.2 at 5.1 eV.", "Light of 589 nm lies above the direct gap, so the index there is the real part of a complex one, which we haven't tested and which can change fast with the wavelength. The index rises by 0.1420 from 656 to 486 nm, for an Abbe number of 19.6, which doesn't count, since the crystal absorbs at or near those wavelengths.", "Sunlight (AM1.5G) offers 42.4 mA/cm² above the band gap of 1.15 eV, of which a film 500 nm thick on a mirror, with no reflection at its front, absorbs 16.5 by direct transitions. With only the radiative loss of a perfect absorber with that gap, a film's efficiency would be 12.6%. With so indirect a gap a real film also absorbs with a phonon's help, as silicon does, and could be far more efficient.", "The remaining notes are on the crystal's structure and ground state.", "The gap depends on the magnetic order: on the k-points of the final runs in r²SCAN, an order with opposed spins at +16.3 meV per Mn or Cr atom has a gap about 0.4 eV wider than the given order's.", "Without a U, the gap in r²SCAN of a compound with moments on an open d shell can be several times too narrow."]}, "run_times": {"this_property": ["HSE06 single point with band energies, 2 runs (14 atoms, 3×3×3 k-mesh, bands at 5 k-points, spin-polarised): 75 to 97 s each on 16 vCPUs (Intel Xeon).", "PBEsol+U single point, 6 runs (14 atoms, 2×2×2 k-mesh, spin-polarised): 6 to 15 s each on 4 vCPUs (Intel Xeon), summing to 72 s.", "PBEsol+U search for the lowest filling of the orbitals (14 atoms, 2×2×2 k-mesh, spin-polarised, light settings): 15 s on 4 vCPUs (Intel Xeon).", "r²SCAN single point with independent-particle optics (14 atoms, 128 k-points, 202 bands, k·p interpolation between the k-points, spin-polarised): 1.9 min on 4 vCPUs (Intel Xeon).", "r²SCAN single point with independent-particle optics (14 atoms, 128 k-points, 1 k-point for the optics, 46 empty bands, spin-polarised): 81 s on 4 vCPUs (Intel Xeon).", "Together these used 65 vCPU-minutes."]}}